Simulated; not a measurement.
{"formula": "BaGaPaO5", "space_group": "C2/c", "property": "relaxed structure and formation energy", "method": {"name": "r²SCAN", "program": "dft", "known_error": "On compounds of Pa to Cm in our tests, with or without rVV10, it missed over 50 measured formation enthalpies by 0.07 to 0.08 eV per atom and 147 volumes by 2.2% on average. Its competing phases and elements may have used any of our builds. Put on one zero, their energies agreed within 0.13 meV per atom in nine of ten, but about one magnetic run in fifty ended in another state."}, "notes": ["A learned potential took the relaxation's first steps, and DFT finished it. No distortion of lower symmetry was looked for, except any that an order of spins or orbitals brings, so the crystal may be unstable against one.", "The values with spin–orbit coupling rest on a further run, with no atom moved. All the others leave it out. With Pa to Cm we haven't tested the coupling's effect on the formation energy against measurement, and it can differ much between functionals and between programs.", "The hull is built from a list of measured and predicted phases of these elements, in the same method. Most of those were relaxed by a learned potential and then loosely by DFT, which in a few left the potential's cell as it was.", "In our tests the cohesive energies of Th to Cm missed by up to 1 eV per atom.", "A label such as O1 counts that element's sites, in the structure's order.", "Our list of phases has no other structure of this formula, so none was compared.", "Few compounds of Pa have been made, so a missing competing phase is likelier than usual.", "Protactinium has no stable isotope, so this crystal is radioactive.", "Where empty 5f levels set the gap, that in r²SCAN can be far narrower than a hybrid functional's, and we haven't tested it against measurement.", "With spin–orbit coupling a gap in r²SCAN is usually too narrow, so it needn't be nearer the real one than the gap without."], "structure": {"cell": {"a": 7.31, "b": 9.894, "c": 7.99, "beta": 112.86}, "sites": [["Ba", "4e", 0, 0.3369, 0.25], ["Ga", "4e", 0, 0.6856, 0.25], ["Pa", "4a", 0, 0, 0], ["O", "4e", 0, 0.0746, 0.25], ["O", "8f", 0.095, 0.2045, 0.6121], ["O", "8f", 0.1911, 0.4323, 0.9035]], "relaxed_in": "r²SCAN", "before_relaxation": {"source": "a calculated one from the Alexandria database", "space_group": "C2/c", "cell": {"a": 7.422, "b": 9.979, "c": 8.085, "beta": 113.48}, "sites": [["Ba", "4e", 0, 0.3351, 0.25], ["Ga", "4e", 0, 0.6854, 0.25], ["Pa", "4a", 0, 0, 0], ["O", "4e", 0, 0.0714, 0.25], ["O", "8f", 0.092, 0.2052, 0.6097], ["O", "8f", 0.1937, 0.4341, 0.9006]]}}, "values": {"formation_energy_eV_per_atom": -3.171, "energy_above_hull_meV_per_atom": 36, "cohesive_energy_eV_per_atom": 6.35, "band_gap_eV": 3.7, "gap_is_direct": false, "least_direct_gap_eV": 3.72, "density_g_per_cm3": 6.46, "volume_Å3_per_atom": 16.64, "magnetic_order": "none", "formation_energy_with_spin_orbit_eV_per_atom": -3.186, "band_gap_with_spin_orbit_eV": 3.42, "least_direct_gap_with_spin_orbit_eV": 3.44, "dimensions_of_bonding": 3, "is_polar": false, "nearest_neighbours_Å": {"Ga–O": 1.86, "Pa–O": 2.13, "Ba–O": 2.6}, "neighbours": {"Ba": "9 O (7 at 2.60 to 3.00 and 2 at 3.68 Å) and 1 Ga at 3.45 Å [2 more O at 3.98 Å]", "Ga": "4 O (2 at 1.86 and 2 at 1.87 Å) [GaO₄ tetrahedron, angles 103 to 113°]", "Pa": "6 O (2 at 2.13, 2 at 2.19 and 2 at 2.21 Å) [PaO₆ octahedron, angles 87 to 93°]", "O1": "2 Pa at 2.13 Å (139° apart) and 1 Ba at 2.60 Å", "O2": "1 Ga at 1.86 Å, 1 Pa at 2.21 Å and 2 Ba at 2.76 and 3.00 Å", "O3": "1 Ga at 1.87 Å, 1 Pa at 2.19 Å and 2 Ba at 2.71 and 3.68 Å"}, "shortest_distances_of_other_pairs_Å": {"Ga–Pa": 3.7, "Ba–Pa": 3.78, "Pa–Pa": 4.0}, "lowest_mixture_of_other_formulas": [{"formula": "BaPa2O6", "space_group": "P-3m1", "share_of_atoms": 0.562, "formation_energy_eV_per_atom": -3.792, "structure_is_by_analogy": true}, {"formula": "BaGa2O4", "space_group": "Cmc2_1", "share_of_atoms": 0.438, "formation_energy_eV_per_atom": -2.454, "structure_is_by_analogy": true}], "energy_above_that_mixture_meV_per_atom": 36}, "notes_on_the_results": {"notes": ["Through its 9 O, Ba shares edges with 4 Ba, 3 Ga and 4 Pa, and corners with 2 Ga and 2 Pa. Through its 4 O, Ga shares edges with 3 Ba, and corners with 2 Ba and 4 Pa. Through its 6 O, Pa shares edges with 4 Ba, and corners with 2 Ba, 4 Ga and 2 Pa (Pa–O–Pa 139°).", "The formation energy is relative to bcc Ba, α-Ga, tetragonal Pa and O₂ molecules.", "No moments survive from a start with parallel spins.", "The band gap is indirect, from the zone-boundary point k = (0, 1, 0) to the zone-boundary point k = (0.5, 0.5, 0). The least direct gap lies at the zone-boundary point k = (0, 1, 0). Here k is in the reciprocal axes of the conventional cell."]}, "run_times": {"relaxation_and_ground_state": ["The learned potential PET-MAD, first guess at the structure, which DFT may not use (16 atoms): 13 s on 4 vCPUs (Intel Xeon).", "r²SCAN single point, 2 runs (16 atoms): 9 s (24 k-points) and 15 s (45 k-points, spin-polarised) on 4 vCPUs.", "r²SCAN single point (16 atoms, 180 k-points): 11 s on 16 vCPUs (AMD EPYC).", "r²SCAN relaxation (16 atoms, 45 k-points, 6 steps): 7 s on 16 vCPUs (AMD EPYC).", "r²SCAN single point with band energies (16 atoms, 45 k-points, bands at 106 k-points): 8 s on 16 vCPUs (AMD EPYC).", "r²SCAN single point with band energies (16 atoms, 45 k-points, bands at 37 k-points): 29 s on 4 vCPUs (Intel Xeon).", "r²SCAN+SOC single point with band energies, 2 runs (16 atoms, 24 k-points): 8 s (bands at 11 k-points) and 15 s (with a search for the band edges over many further k-points) on 16 vCPUs (AMD EPYC).", "Together these used 17 vCPU-minutes."]}}